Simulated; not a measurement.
{"formula": "Ti2Ni4GaAl", "space_group": "P4/mmm", "property": "plasma frequency and Fermi velocity", "method": {"name": "r²SCAN", "program": "The DFT code and BoltzTraP2 26.3.1", "known_error": "In our tests on 28 metals, its plasma frequencies missed the measured ones by 13% in the median and were mostly too high, most of all in the magnets Fe and FeSn, at 1.7 and 2.6 times the measured."}, "notes": ["BoltzTraP2 interpolated the bands from 468 irreducible k-points. The sums over the Fermi surface are at 300 K, without spin–orbit coupling. The plasma frequency is Drude's, unscreened. All electrons are taken to have one mean free path λ, which isn't calculated. Correlations that make electrons heavier are left out."], "values": {"plasma_frequency_eV": 4.08, "rms_fermi_velocity_1e5_m_per_s": 3.09, "resistivity_times_mean_free_path_1e-16_ohm_m2": 9.66, "lowest_plasma_frequency_eV": 4.06, "highest_plasma_frequency_eV": 4.1, "resistivity_times_mean_free_path_along_best_axis_1e-16_ohm_m2": 9.65, "resistivity_times_mean_free_path_along_worst_axis_1e-16_ohm_m2": 9.67}, "structure": {"cell": {"a": 4.129, "c": 5.843}, "sites": [["Ti", "1a", 0, 0, 0], ["Ti", "1d", 0.5, 0.5, 0.5], ["Ni", "4i", 0, 0.5, 0.2474], ["Ga", "1b", 0, 0, 0.5], ["Al", "1c", 0.5, 0.5, 0]], "relaxed_in": "r²SCAN", "starting_structure": "a calculated one from the Open Quantum Materials Database"}, "ground_state": {"method": "r²SCAN", "program": "dft", "energy_above_hull_meV_per_atom": 0, "magnetic_order": "none"}, "notes_on_the_results": {"notes": ["The plasma frequency is 4.06 eV in the ab plane and 4.10 along c, with a root mean square of 4.08. On their own k-mesh, these sums have 0.83 states per eV and atom at the Fermi level.", "The resistivity times λ is 9.65 × 10⁻¹⁶ Ω m² in the ab plane and 9.67 along c, with a harmonic mean of 9.66."]}, "run_times": {"this_property": ["r²SCAN single point with band energies, 2 runs (8 atoms, 490 k-points): 15 s (bands at 84 k-points) and 17 s (bands at 189 k-points) on 4 vCPUs (AMD EPYC).", "r²SCAN single point with band energies, 3 runs (8 atoms, 490 k-points): from 7 s (bands at 468 k-points) to 12 s (bands at 320 k-points) on 16 vCPUs (AMD EPYC), summing to 27 s.", "BoltzTraP2, band interpolation and Boltzmann transport, 3 runs (8 atoms, 6 bands): from 4 s (84 irreducible k-points) to 5 s (468 irreducible k-points) on 4 vCPUs (AMD EPYC), summing to 13 s.", "Together these used 10 vCPU-minutes."]}}